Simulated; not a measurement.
{"formula": "LaPoBr", "space_group": "Pnma", "property": "relaxed structure and formation energy", "method": {"name": "r²SCAN+rVV10", "program": "our DFT code", "known_error": "On compounds with a large volume per atom in our tests, it missed measured formation enthalpies by 0.06 eV per atom and volumes by 1.7% on average."}, "notes": ["A learned potential took the relaxation's first steps, and DFT finished it. No distortion of lower symmetry was looked for, except any that an order of spins or orbitals brings, so the crystal may be unstable against one.", "The values with spin–orbit coupling rest on a further run, with no atom moved. All the others leave it out. In our tests on six compounds, our DFT code and VASP differed by 0.01 eV per atom on average in the coupling's effect on the formation energy.", "The hull is built from a list of measured and predicted phases of these elements, in the same method. Most of those were relaxed by a learned potential and then loosely by DFT, which in a few left the potential's cell as it was.", "Without spin–orbit coupling, which lowers free atoms of Tl, Pb, Bi and Po, the cohesive energy is too high.", "The density takes Po's mass number as 209.", "Nearly all the compounds of Po from which the hull is built are copies of like elements' compounds, so a missing competing phase is likelier than usual.", "Polonium has no stable isotope, so this crystal is radioactive.", "Its two gaps alone don't show whether spin–orbit coupling has inverted the bands.", "Without spin–orbit coupling, the gap in r²SCAN+rVV10 of a compound of Pb, Bi or Po can be far wider than the real one, as it is in PbTe and Bi₂Te₃.", "With spin–orbit coupling a gap in r²SCAN+rVV10 is usually too narrow, unless the bands are inverted, so it needn't be nearer the real one than the gap without."], "values": {"formation_energy_eV_per_atom": -1.912, "energy_above_hull_meV_per_atom": 0, "cohesive_energy_eV_per_atom": 4.63, "band_gap_eV": 0.86, "gap_is_direct": true, "least_direct_gap_eV": 0.86, "density_g_per_cm3": 7.52, "volume_Å3_per_atom": 31.49, "magnetic_order": "none", "formation_energy_with_spin_orbit_eV_per_atom": -1.848, "band_gap_with_spin_orbit_eV": 0.32, "least_direct_gap_with_spin_orbit_eV": 0.32, "dimensions_of_bonding": 3, "is_polar": false, "nearest_neighbours_Å": {"La–Br": 3.14, "La–Po": 3.4}, "neighbours": {"La": "4 Br (2 at 3.14, 1 at 3.16 and 1 at 3.22 Å) and 5 Po (2 at 3.40, 2 at 3.47 and 1 at 3.48 Å)", "Po": "5 La (2 at 3.40, 2 at 3.47 and 1 at 3.48 Å)", "Br": "4 La (2 at 3.14, 1 at 3.16 and 1 at 3.22 Å) [BrLa₄ tetrahedron, angles 95 to 119°]"}, "lowest_mixture_of_other_formulas": [{"formula": "La3Po4Br", "space_group": "Pnma", "share_of_atoms": 0.667, "formation_energy_eV_per_atom": -1.702, "structure_is_by_analogy": true}, {"formula": "LaBr3", "space_group": "P6_3/m", "share_of_atoms": 0.333, "formation_energy_eV_per_atom": -2.301, "structure_is_from": "the Materials Project"}], "energy_above_that_mixture_meV_per_atom": -10}, "structure": {"cell": {"a": 8.274, "b": 4.653, "c": 9.813}, "sites": [["La", "4c", 0.2415, 0.25, 0.1352], ["Po", "4c", 0.4617, 0.25, 0.8333], ["Br", "4c", 0.3632, 0.25, 0.44]], "relaxed_in": "r²SCAN+rVV10", "before_relaxation": {"source": "a guess, made by putting other elements into another crystal's structure, with its cell estimated from like compounds, by learned potentials and a fit to DFT's volumes", "space_group": "Pnma", "cell": {"a": 8.24, "b": 4.672, "c": 9.775}, "sites": [["La", "4c", 0.242, 0.25, 0.1346], ["Po", "4c", 0.4636, 0.25, 0.8315], ["Br", "4c", 0.361, 0.25, 0.4397]]}}, "notes_on_the_results": {"notes": ["Through its 4 Br, La shares edges with 2 La, and corners with 8 La (La–Br–La 95 to 119°). That count leaves out Po.", "The formation energy is relative to double hcp La, simple cubic Po and solid Br₂.", "Another structure of this formula, one built by analogy with a form of LaTeCl, in space group P4/nmm, lies 21 meV per atom above the crystal.", "The relaxed crystal is itself among the listed phases, one built by analogy with a form of LaTeCl.", "No moments survive from a start with parallel spins.", "The band gap is direct, at Γ."]}, "run_times": {"relaxation_and_ground_state": ["The learned potential PET-MAD, first guess at the structure, which DFT may not use (12 atoms): 13 s on 4 vCPUs (Intel Xeon).", "Our DFT code, r²SCAN+rVV10 single point, 4 runs (12 atoms): from 29 s (36 k-points) to 45 s (45 k-points, spin-polarised) on 4 vCPUs (Intel Xeon), summing to 2.4 min.", "Our DFT code, r²SCAN+rVV10 relaxation (12 atoms, 60 k-points, 6 steps): 68 s on 16 vCPUs (Intel Xeon).", "Our DFT code, r²SCAN+rVV10 single point with band energies (12 atoms, 60 k-points, bands at 87 k-points): 28 s on 16 vCPUs (Intel Xeon).", "Our DFT code, r²SCAN+rVV10 single point with band energies (12 atoms, 60 k-points, bands at 4 k-points): 34 s on 4 vCPUs (Intel Xeon).", "Our DFT code, r²SCAN+rVV10+SOC single point with band energies, 2 runs (12 atoms, 36 k-points): 75 s (bands at 13 k-points) and 6.1 min (with a search for the band edges over many further k-points) on 16 vCPUs (Intel Xeon).", "Together these used 2.6 vCPU-hours."]}}